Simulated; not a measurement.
{"formula": "Nb7Mo", "space_group": "I4/mmm", "property": "relaxed structure and formation energy", "method": {"name": "r²SCAN", "program": "dft", "known_error": "On alloys and other crystals with few anions or none in our tests, it missed measured formation enthalpies by 0.05 eV per atom and volumes by 1.5% on average. Its competing phases and elements may have used any of our builds. Put on one zero, their energies agreed within 0.13 meV per atom in nine of ten, but about one magnetic run in fifty ended in another state."}, "notes": ["A learned potential took the relaxation's first steps, and DFT finished it. No distortion of lower symmetry was looked for, except any that an order of spins or orbitals brings, so the crystal may be unstable against one.", "The hull is built from a list of measured and predicted phases of these elements, in the same method. Most of those were relaxed by a learned potential and then loosely by DFT, which in a few left the potential's cell as it was.", "In our tests the cohesive energies of 22 transition metals missed by 0.4 eV per atom on average, and a compound carries its elements' errors in proportion.", "The states at the Fermi level are averaged over about 0.1 eV.", "A label such as Nb1 counts that element's sites, in the structure's order.", "The formation energy is relative to bcc Nb and bcc Mo."], "values": {"formation_energy_eV_per_atom": -0.026, "energy_above_hull_meV_per_atom": 11, "cohesive_energy_eV_per_atom": 6.36, "band_gap_eV": 0.0, "states_at_fermi_level_per_eV_per_atom": 1.23, "unenhanced_sommerfeld_coefficient_mJ_per_K2_per_mol_of_atoms": 2.89, "density_g_per_cm3": 8.77, "volume_Å3_per_atom": 17.67, "magnetic_order": "none", "dimensions_of_bonding": 3, "is_polar": false, "nearest_neighbours_Å": {"Nb–Mo": 2.82, "Nb–Nb": 2.82}, "neighbours": {"Nb1": "10 Nb (8 at 2.82 and 2 at 3.27 Å) and 4 Mo at 3.28 Å", "Nb2": "13 Nb (8 at 2.86 to 2.87 and 5 at 3.27 to 3.28 Å) and 1 Mo at 3.29 Å", "Nb3": "12 Nb (6 at 2.82 to 2.87 and 6 at 3.22 to 3.35 Å) and 2 Mo at 2.82 Å", "Mo": "14 Nb (8 at 2.82, 4 at 3.28 and 2 at 3.29 Å)"}, "lowest_mixture_of_other_formulas": [{"formula": "Nb", "share_of_atoms": 0.625}, {"formula": "Nb2Mo", "space_group": "I4/mmm", "share_of_atoms": 0.375, "formation_energy_eV_per_atom": -0.1, "structure_is_from": "Alexandria"}], "energy_above_that_mixture_meV_per_atom": 11}, "structure": {"cell": {"a": 4.639, "c": 13.136}, "sites": [["Nb", "2a", 0, 0, 0], ["Nb", "4e", 0, 0, 0.2492], ["Nb", "8g", 0, 0.5, 0.1224], ["Mo", "2b", 0, 0, 0.5]], "relaxed_in": "r²SCAN", "before_relaxation": {"source": "a calculated one from the Alexandria database", "space_group": "I4/mmm", "cell": {"a": 4.653, "c": 13.183}, "sites": [["Nb", "2a", 0, 0, 0], ["Nb", "4e", 0, 0, 0.2495], ["Nb", "8g", 0, 0.5, 0.1228], ["Mo", "2b", 0, 0, 0.5]]}}, "notes_on_the_results": {"notes": ["Another structure of this formula, one built by analogy with a form of Ta₄Nb₃Mo, in space group P4/mmm, lies 4 meV per atom below the crystal, which counts as a tie, and has nearly the same volume.", "The relaxed crystal is itself among the listed phases, one from Alexandria.", "No lower state came from starting with parallel or opposed spins."]}, "run_times": {"relaxation_and_ground_state": ["The learned potential PET-MAD, first guess at the structure, which DFT may not use (8 atoms): 11 s on 4 vCPUs (AMD EPYC).", "r²SCAN single point, 19 runs (8 atoms): from 10 s (243 k-points, light settings) to 27 s (243 k-points, spin-polarised, light settings) on 4 vCPUs (Intel Xeon), summing to 5.3 min.", "r²SCAN relaxation (8 atoms, 256 k-points, 5 steps): 20 s on 4 vCPUs (Intel Xeon).", "r²SCAN single point with band energies (8 atoms, 288 k-points, bands at 153 k-points): 19 s on 4 vCPUs (Intel Xeon).", "Together these used 25 vCPU-minutes."]}}